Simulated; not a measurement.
{"formula": "Ag3AuZn2", "space_group": "C2/m", "property": "relaxed structure and formation energy", "method": {"name": "r²SCAN", "program": "dft", "known_error": "On alloys and other crystals with few anions or none in our tests, it missed measured formation enthalpies by 0.05 eV per atom and volumes by 1.5% on average. Its competing phases and elements may have used any of our builds. Put on one zero, their energies agreed within 0.13 meV per atom in nine of ten, but about one magnetic run in fifty ended in another state."}, "notes": ["A learned potential took the relaxation's first steps, and DFT finished it. No distortion of lower symmetry was looked for, except any that an order of spins or orbitals brings, so the crystal may be unstable against one.", "The values with spin–orbit coupling rest on a further run, with no atom moved. All the others leave it out.", "The hull is built from a list of measured and predicted phases of these elements, in the same method. Most of those were relaxed by a learned potential and then loosely by DFT, which in a few left the potential's cell as it was.", "In our tests the cohesive energies of 22 transition metals missed by 0.4 eV per atom on average, and a compound carries its elements' errors in proportion.", "The states at the Fermi level are averaged over about 0.1 eV.", "A label such as Ag1 counts that element's sites, in the structure's order.", "The formation energy is relative to fcc Ag, fcc Au and hcp Zn.", "Our list of phases has no other structure of this formula, so none was compared."], "values": {"formation_energy_eV_per_atom": -0.051, "energy_above_hull_meV_per_atom": 55, "cohesive_energy_eV_per_atom": 2.55, "band_gap_eV": 0.0, "states_at_fermi_level_per_eV_per_atom": 0.28, "unenhanced_sommerfeld_coefficient_mJ_per_K2_per_mol_of_atoms": 0.66, "density_g_per_cm3": 10.85, "volume_Å3_per_atom": 16.62, "magnetic_order": "none", "formation_energy_with_spin_orbit_eV_per_atom": -0.055, "band_gap_with_spin_orbit_eV": 0.0, "states_at_fermi_level_with_spin_orbit_per_eV_per_atom": 0.28, "dimensions_of_bonding": 3, "is_polar": false, "nearest_neighbours_Å": {"Zn–Zn": 2.49, "Au–Zn": 2.64, "Ag–Zn": 2.7, "Ag–Ag": 2.78}, "neighbours": {"Ag1": "4 Ag (1 at 2.78, 1 at 2.87 and 2 at 2.88 Å), 3 Au (1 at 2.84 and 2 at 2.93 Å) and 5 Zn (2 at 2.88, 1 at 2.97 and 2 at 3.00 Å)", "Ag2": "5 Zn at 2.70 to 3.01 Å, 4 Ag (1 at 2.80, 2 at 2.83 and 1 at 2.91 Å) and 3 Au (2 at 2.88 and 1 at 2.92 Å) [anticuboctahedron]", "Ag3": "5 Zn at 2.71 to 2.92 Å, 4 Ag (1 at 2.80, 2 at 2.88 and 1 at 2.91 Å) and 2 Au at 2.89 Å", "Au": "4 Zn (2 at 2.64, 1 at 2.73 and 1 at 2.96 Å) and 8 Ag at 2.84 to 2.93 Å [anticuboctahedron]", "Zn1": "8 Ag at 2.70 to 3.01 Å, 2 Au at 2.73 and 2.96 Å and 2 Zn at 2.87 Å [anticuboctahedron]", "Zn2": "1 Zn at 2.49 Å, 2 Au at 2.64 Å and 7 Ag at 2.71 to 3.00 Å"}, "lowest_mixture_of_other_formulas": [{"formula": "AgAuZn2", "space_group": "Fm-3m", "share_of_atoms": 0.667, "formation_energy_eV_per_atom": -0.158, "structure_is_from": "the Materials Project"}, {"formula": "Ag", "share_of_atoms": 0.333}], "energy_above_that_mixture_meV_per_atom": 55}, "structure": {"cell": {"a": 18.422, "b": 4.543, "c": 4.904, "beta": 103.69}, "sites": [["Ag", "4i", 0.0393, 0, 0.2798], ["Ag", "4i", 0.2863, 0, 0.9238], ["Ag", "4i", 0.368, 0, 0.5104], ["Au", "4i", 0.1244, 0, 0.8444], ["Zn", "4i", 0.2049, 0, 0.3891], ["Zn", "4i", 0.4441, 0, 0.1015]], "relaxed_in": "r²SCAN", "before_relaxation": {"source": "a calculated one from the Alexandria database", "space_group": "P-1", "cell": {"a": 4.613, "b": 4.922, "c": 9.629, "alpha": 75.73, "beta": 76.39, "gamma": 88.36}, "sites": [["Ag", "2i", 0.05, 0.2804, 0.4215], ["Ag", "2i", 0.2897, 0.9337, 0.9266], ["Ag", "2i", 0.3656, 0.525, 0.7611], ["Au", "2i", 0.1218, 0.8469, 0.2515], ["Zn", "2i", 0.204, 0.3909, 0.0888], ["Zn", "2i", 0.4534, 0.1277, 0.6033]]}}, "notes_on_the_results": {"notes": ["The crystal's relaxation began in space group P-1 with 12 atoms in the primitive cell, and ended within 0.03 Å of the higher symmetry of space group C2/m.", "No lower state came from starting with parallel spins."]}, "run_times": {"relaxation_and_ground_state": ["The learned potential PET-MAD, first guess at the structure, which DFT may not use (12 atoms): 18 s on 4 vCPUs (AMD EPYC).", "r²SCAN single point (12 atoms, 48 k-points, spin-polarised): 39 s on 4 vCPUs (Intel Xeon).", "r²SCAN single point, 3 runs (12 atoms, 180 k-points, light settings): from 10 s to 24 s (both of those: spin-polarised) on 16 vCPUs, summing to 45 s.", "r²SCAN relaxation, 2 runs (12 atoms): 24 s (216 k-points, 8 steps) and 64 s (540 k-points, 5 steps) on 16 vCPUs.", "r²SCAN single point with band energies (12 atoms, 256 k-points, bands at 562 k-points): 51 s on 16 vCPUs (Intel Xeon).", "r²SCAN single point with density of states (12 atoms, 108 k-points, 864-point k-mesh for the density of states): 24 s on 16 vCPUs (Intel Xeon).", "r²SCAN+SOC single point with density of states (12 atoms, 108 k-points, 864-point k-mesh for the density of states): 2.1 min on 16 vCPUs (Intel Xeon).", "Together these used 93 vCPU-minutes."]}}